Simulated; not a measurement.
{"formula": "Fr2MnV2O6Br2", "space_group": "Cmm2", "property": "magnetic ground state among collinear orders", "method": {"name": "r²SCAN+U (U = 1.7 eV on Mn and 1 eV on V)", "program": "dft", "known_error": "On oxides and halides with a U in our tests, it told rightly whether a magnet has a net moment or is an antiferromagnet in 158 of 184, missed measured ordered moments by 0.3 μB on average, and gave an order to 10 of 11 that really have none."}, "notes": ["The moments are spins alone, and a site's is that within a sphere whose radius is about 0.4 of its atom's shortest bond.", "The values with spin–orbit coupling rest on a further run, with no atom moved and the spins started along c. All the others leave it out.", "Nearly all the compounds of Fr from which the hull is built are copies of like elements' compounds, so a missing competing phase is likelier than usual.", "In our tests on oxides of divalent Mn or Ni, the gap in r²SCAN with a U was mostly too narrow, by up to 1.8 eV."], "caution": "Some of these results are doubtful; see the notes after them.", "structure": {"cell": {"a": 5.682, "b": 17.74, "c": 5.965}, "sites": [["Fr", "4e", 0, 0.3655, 0], ["Mn", "2a", 0, 0, 0.4853], ["V", "4e", 0, 0.1993, 0.4911], ["O", "4c", 0.25, 0.25, 0.3857], ["O", "4e", 0, 0.1106, 0.3956], ["O", "4e", 0, 0.2004, 0.7621], ["Br", "2a", 0, 0, 0.9194], ["Br", "2b", 0, 0.5, 0.477]], "relaxed_in": "r²SCAN+U (U = 1.7 eV on Mn and 1 eV on V)", "starting_structure": "a guess, made by putting other elements into another crystal's structure, with its cell estimated from like compounds, by learned potentials and a fit to DFT's volumes"}, "values": {"magnetic_order": "antiferromagnetic", "kind_of_order_is_decided_in_this_method": true, "net_moment_μB_per_formula_unit": 0.0, "site_moments_μB": {"Mn": [4.06, -4.06], "V": [0.03, -0.03]}, "with_spin_orbit": {"sizes_of_spin_moments_μB": {"Mn": 4.06}}, "without_it_on_the_same_k_points": {"sizes_of_spin_moments_μB": {"Mn": 4.06}}, "list_of_orders": [{"order": "the ground state's order (spins opposed in all of the Mn–Mn pairs at 5.68 Å, all at 5.96 Å and half at 9.31 Å)", "energy_meV_per_magnetic_atom": -16.7}, {"order": "spins opposed in all of the Mn–Mn pairs at 5.68 Å, none at 5.96 Å and half at 9.31 Å", "energy_meV_per_magnetic_atom": -12.3}, {"order": "spins opposed in none of the Mn–Mn pairs at 5.68 Å, all at 5.96 Å and none at 9.31 Å", "energy_meV_per_magnetic_atom": -5.1}, {"order": "spins opposed in none of the Mn–Mn pairs at 5.68 Å, all at 5.96 Å and all at 9.31 Å", "energy_meV_per_magnetic_atom": -5.0}, {"order": "parallel spins", "energy_meV_per_magnetic_atom": 0}]}, "ground_state": {"method": "r²SCAN+U", "program": "dft", "energy_above_hull_meV_per_atom": 13}, "notes_on_the_results": {"notes": ["By their coarse meshes of k-points, the list's energies can be several meV off.", "Spins are opposed in all of the Mn–Mn pairs at 5.68 Å and in all at 5.96 Å. The spins form alternating (111) layers, 4.0 Å apart. The pairs that Br bridges at over 140° are Mn–Br–Mn at 5.68 Å (178°), all opposed.", "This is the lowest state found from six collinear starts. The list's distances and energies, per Mn, are from rougher runs with fewer k-points, on the structure relaxed from parallel spins. With the full k-points, and relaxed only where that promised a gain, this state lies 16.6 meV per Mn below parallel spins. Relaxing this order promised next to no gain, so its structure is the one to which the parallel start relaxed. The list leaves out further states, from +0.1 up."]}}